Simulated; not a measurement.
{"formula": "Na2IrO3", "space_group": "C2/m", "property": "the electronic and static permittivities, Born charges and optical vibrations at Γ", "method": {"name": "the dielectric response, starting from the crystal as relaxed in B3LYP", "program": "our DFT code", "run_in": "B3LYP", "as_run": ["Our DFT code calculated the response to a field and the vibrations at Γ by perturbation theory in B3LYP, for the relaxed crystal, in its magnetic order and averaged over that order's domains. The force constants come from a coarser k-mesh than usual, on which soft polar vibrations come out too soft."], "by_quantity": ["birefringence: B3LYP, of the electrons alone, at long wavelengths; in size", "refractive index: B3LYP, of the electrons alone, at long wavelengths"], "in_general": "Perturbation theory gives the electronic permittivity and, except in most magnets, the Born charges. Where it can't take the ground state's functional, another stands in. Harmonic vibrations give the ions' part. Against measurements, r²SCAN's electronic permittivity was typically 5% off (HSE06's 2%), at worst 31% high or 66% low, and the top frequency 3%. Across 120 crystals, r²SCAN's static permittivity was typically 4% off below 20, and 21% above. Our DFT code gives the electrons' response and force constants. A repeat uses VASP. Our own scripts take slopes where runs give only forces or Berry phases, impose symmetry and sum rules, find the modes, and apply Gonze and Lee's formulas."}, "notes": ["Our DFT code calculated the response to a field and the vibrations at Γ by perturbation theory in B3LYP, for the relaxed crystal, in its magnetic order and averaged over that order's domains. The force constants come from a coarser k-mesh than usual, on which soft polar vibrations come out too soft."], "values": {"electronic_permittivity": 5.81, "static_permittivity": 11.9, "refractive_index": 2.411, "birefringence": 0.964, "lowest_optical_vibration_at_Γ_in_cm⁻¹": 113, "highest_vibration_at_Γ_without_the_longitudinal_shift_in_cm⁻¹": 571, "highest_vibration_at_Γ_with_the_longitudinal_shift_in_cm⁻¹": 594}, "structure": {"cell": {"a": 5.51, "b": 9.496, "c": 5.628, "beta": 109.44}, "sites": [["Na", "2a", 0, 0, 0], ["Na", "2d", 0, 0.5, 0.5], ["Na", "4g", 0, 0.3403, 0], ["Ir", "4h", 0, 0.1677, 0.5], ["O", "4i", 0.2034, 0, 0.7063], ["O", "8j", 0.248, 0.1848, 0.2957]], "relaxed_in": "B3LYP", "starting_structure": "a calculated one from the Materials Project"}, "notes_on_the_results": {"notes": ["Electronic permittivity ε∞, with the ions held: 6.54 along b, and from 3.25 to 7.65 in the plane of a and c, with a mean of 5.81. Well below the gap and above the vibrations, the mean gives a refractive index of 2.411, and the birefringence is 0.964.", "Born charges in e, as means over directions: Na1 +1.22 (principal values +0.86, +1.28 and +1.54), Na2 +0.97 (principal values +0.49, +1.17 and +1.24), Na3 +1.18 (principal values +0.89, +1.10 and +1.54), Ir +3.35 (principal values +1.59, +4.13 and +4.33), O1 −1.94 (principal values −3.11, −1.84 and −0.86), O2 −1.84 (principal values −2.95, −1.75 and −0.83).", "Static permittivity, with the ions free and the cell held: 12.6 along b, and from 8.28 to 14.8 in the plane of a and c, with a mean of 11.9. Of the 6.08 that the ions add to the mean, 1.07 comes from the vibration at 113 cm⁻¹ (kinetic energy 88% Na), 0.89 from that at 149 cm⁻¹ (82% Na and 10% Ir) and 0.80 from that at 445 cm⁻¹ (89% O and 11% Ir). The polar vibrations' mean frequency, weighted by what each adds and taken over inverse squares, is 184 cm⁻¹.", "Optical vibrations at Γ, without the longitudinal shift, run from 113 to 571 cm⁻¹, and number 33. The lowest one's kinetic energy is 88% Na, and the highest one's 100% O. With the field that a long polar wave brings, the highest frequency in any direction is 594 cm⁻¹, and that vibration's kinetic energy is 86% O and 11% Ir."]}, "run_times": {"this_calculation": ["Our DFT code, B3LYP DFPT Γ-point phonons with their ground state (24 atoms, 18 k-points, spin-polarised): 2.1 h on 32 vCPUs (AMD EPYC).", "Our DFT code, B3LYP single point (24 atoms, 32 k-points, spin-polarised): 61 s on 16 vCPUs (AMD EPYC).", "Our DFT code, B3LYP DFPT permittivity and Born charges with their ground state (24 atoms, 32 k-points, spin-polarised): 45 min on 32 vCPUs (Intel Xeon).", "Together these used 91 vCPU-hours."]}}